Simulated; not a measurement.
{"formula": "Hg3USe2F6", "space_group": "C2/m", "property": "refractive index and optical absorption", "method": {"name": "r²SCAN+rVV10 by independent particles, moved to HSE06's gap, without excitons, local fields, phonons or spin–orbit coupling", "program": "dft", "known_error": "We have no test on magnets, and in our tests on 54 other crystals with direct gaps over 1.2 eV, it missed the refractive index measured below the gap by 3% on average."}, "notes": ["Spin–orbit coupling, which is left out, splits a partly filled f shell, and may change the gap and this spectrum markedly.", "The onsets share the error of HSE06's gap. We have no test on such magnets, and in our tests on four magnetic dioxides of actinides HSE06 missed the measured gap by 0.3 eV on average.", "The remaining notes are on the crystal's structure and ground state.", "A partly filled 5f shell has several states in r²SCAN, and a calculation can end in one that is up to 0.1 eV per atom above the lowest, with another gap and another ranking of the magnetic orders.", "The ground state's moments on uranium are the spins alone, without the orbital moments that spin–orbit coupling brings. The real moments on uranium, and their order, may be quite different, or they may vanish.", "r²SCAN puts the filled 5f levels of uranium too high and the empty ones too low, so the real gap may be much wider than r²SCAN's, as it was by 1.5 to 2 eV in our tests of three dioxides.", "r²SCAN+rVV10 can choose the wrong magnetic order, or give one to a crystal that really has none."], "caution": "Some of these results are doubtful; see the notes after them.", "structure": {"cell": {"a": 15.181, "b": 7.479, "c": 4.475, "beta": 106.13}, "sites": [["Hg", "2a", 0, 0, 0], ["Hg", "4f", 0.25, 0.25, 0.5], ["U", "2d", 0, 0.5, 0.5], ["Se", "4i", 0.194, 0, 0.1301], ["F", "4i", 0.4168, 0, 0.8056], ["F", "8j", 0.0865, 0.2919, 0.7053]], "relaxed_in": "r²SCAN+rVV10", "starting_structure": "a calculated one from the Alexandria database"}, "values": {"refractive_index_at_long_wavelengths": 2.51, "electronic_permittivity": 6.3, "refractive_index_at_589_nm": 2.38, "refractive_index_at_589_nm_by_polarisation": {"at 12° from c": 2.08, "at 9° from b": 2.38, "at 29° from a": 2.65}, "birefringence_at_long_wavelengths": 0.399, "birefringence_at_589_nm": 0.569, "abbe_number": null, "onset_of_direct_absorption_at_1_per_μm_eV": 0.96, "onset_above_band_gap_eV": 0.25, "onset_of_direct_absorption_at_10_per_μm_eV": 1.05, "direct_absorption_at_589_nm_per_μm": 0.96, "efficiency_of_an_ideal_solar_cell_0.5_μm_thick_by_direct_absorption_percent": 17.4}, "ground_state": {"method": "r²SCAN+rVV10", "program": "dft", "energy_above_hull_meV_per_atom": 39, "magnetic_order": "antiferromagnetic"}, "notes_on_the_results": {"notes": ["Every transition is moved up by 0.57 eV, which makes the least direct gap 0.95 eV, as in HSE06. The band gap in HSE06 is 0.71 eV, and without phonons nothing is absorbed between the two.", "The transition across r²SCAN+rVV10's least direct gap is forbidden or nearly so: its Kane energy 2|p|²/m is under 0.01 eV. No transition at that point up to 3.0 eV higher has a mean Kane energy of 1 eV. But absorption is strong just above that gap, so the transition across the least direct gap doesn't describe the edge.", "The polarisations' onsets lie close together: their spread, from where one reaches 1 per μm to where all do, is 0.07 eV.", "Up to 8 eV, the mean ε₂, smoothed by 0.1 eV, has 6 peaks, of which the lowest in energy and the most prominent are 5.8 at 1.1 eV, 3.9 at 3.2 eV, 6.8 at 5.2 eV and 5.0 at 7.6 eV.", "Light of 589 nm lies above the direct gap, so the index there is the real part of a complex one, which we haven't tested and which can change fast with the wavelength. The mean index rises by 0.3540 from 656 to 486 nm, for an Abbe number of 3.9, which doesn't count, since the crystal absorbs at or near those wavelengths.", "Sunlight (AM1.5G) offers 60.3 mA/cm² above the band gap of 0.71 eV, of which a film 500 nm thick on a mirror, with no reflection at its front, absorbs 44.6 by direct transitions. With only the radiative loss of a perfect absorber with that gap, a film's efficiency would be 17.4%. That is as uncertain as the absorption near the edge.", "The shift exceeds the gap that it corrects, so the strength of the absorption near the edge is uncertain. Where that absorption is strong, the index is uncertain too, even at long wavelengths. In a magnet one shift for all transitions is crude, and those within an ion's own shell, which colour many such crystals, are missing. Its magnetic order, with its orbitals, has less symmetry than the given structure, and so adds to any difference between polarisations. Domains, or warmth, would average that part out. Local fields would lower the index and the absorption most for light polarised perpendicular to its layers. In our tests on four layered semiconductors, that index less the one within the layers was 0.2 to 0.6 too high, so a large birefringence may be half the real one, and a small one many times too small or of the wrong sign. With uranium, spin–orbit coupling could lower the edge by anything from almost nothing to about 1.2 eV, and no value from this spectrum is corrected for that. If p, d or f levels of Hg and uranium form a band edge, spin–orbit coupling mixes them, which can brighten a weak or forbidden transition, though not one that parity forbids. r²SCAN+rVV10 misplaces the f levels of uranium, so the transitions from or to them are unreliable.", "The remaining notes are on the crystal's structure and ground state.", "The ground state's band edges weren't searched for again with spin–orbit coupling, so its gap with that may be too wide."]}, "run_times": {"this_property": ["HSE06 single point with band energies, with its SCF unconverged, 3 runs (24 atoms, 3×3×3 k-mesh, spin-polarised): from 4.3 min (bands at 7 k-points) to 5.3 min (bands at 1 k-point) on 32 vCPUs (Intel Xeon), summing to 15 min.", "HSE06 single point with band energies, 4 runs (24 atoms, 3×3×3 k-mesh, spin-polarised): from 15 min (bands at 1 k-point) to 34 min (bands at 10 k-points) on 32 vCPUs (Intel Xeon), summing to 81 min.", "PBEsol+U single point, 2 runs (24 atoms, 8 k-points, spin-polarised): 83 to 87 s each on 4 vCPUs (Intel Xeon).", "PBEsol+U search for the lowest filling of the orbitals (24 atoms, 8 k-points, spin-polarised, light settings): 4.0 min on 4 vCPUs (Intel Xeon).", "r²SCAN+rVV10 single point with independent-particle optics, 2 runs (24 atoms, 192 k-points, spin-polarised): 10 min (1 k-point for the optics, 54 empty bands) and 2.6 h (118 empty bands, k·p interpolation between the k-points) on 16 vCPUs (Intel Xeon).", "Together these used 96 vCPU-hours."]}}